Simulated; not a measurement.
{"series": "Capture at the (-2/-3) level of C_Al in α-Al₂O₃, alone and with a neighbouring defect", "what_changes": "the neighbour", "about": "These values are gathered from the members' own records, and the series may have further members that aren't given here. A pair of members is compared in the methods that have both. The methods disagree on it if two put it in opposite orders, each by more than any stated margin, and it's otherwise too close to tell if one is within that margin. Signs are counted likewise. A percentage is null where the mean size is within the margin. Agreement between methods doesn't show that they're right.", "quantities": [{"quantity": "the level above the valence band, in eV", "methods_and_checks": ["DFT, in supercells of 120 to 224 sites, with the screened hybrid HSE06, r²SCAN with 1/ε∞ of exact exchange (DD-r²SCAN), the middle-range hybrid HISS and plain r²SCAN. Each has its own band edges and its own curves, along the line between the two charges' minima. A small v is a vacancy. HSE06's levels passed their lab check, missing 55 measured ones, mostly in Si, Ge and GaN, by 0.13 eV on average (10% of the gap), while HISS's and r²SCAN's failed it. HSE06's differences within a host missed by 0.14 eV, nearly their own mean size, its only three in oxides were about 0.4 eV too shallow, and no gate oxide or silicon nitride was checked."], "members": [{"member": "C_Al", "note": "-2 is never the stable charge. Its own record has further notes.", "HSE06": 5.94, "DD-r²SCAN": 6.91, "HISS": 6.58, "r²SCAN": 5.13}, {"member": "C_Al–v_Al", "note": "Its own record has further notes. In C_Al–v_Al(-2), C has left its site. In C_Al–v_Al(-3), C has left its site.", "HSE06": 6.18, "DD-r²SCAN": 7.09, "HISS": 6.73, "r²SCAN": 5.25}, {"member": "C_Al–Cl_O", "note": "Its own record has further notes. The search for starts, in HSE06 or r²SCAN, met a state well under its own lowest C_Al–Cl_O(-2), at this charge or another, in which the host had rearranged further or another defect had formed. That state wasn't taken as a start."}, {"member": "C_Al–Ca_Al", "note": "Its own record has further notes. In C_Al–Ca_Al(-2), C has left its site. In C_Al–Ca_Al(-3), C has left its site.", "HSE06": 6.29, "DD-r²SCAN": 7.15, "HISS": 6.82, "r²SCAN": 5.42}, {"member": "C_Al–Ga_Al", "note": "-2 is never the stable charge. -3 is never the stable charge. Its own record has further notes.", "HSE06": 5.81, "DD-r²SCAN": 6.88, "HISS": 6.37, "r²SCAN": 5.1}, {"member": "C_Al–Ge_Al", "note": "Its own record has further notes. The search for starts, in HSE06 or r²SCAN, met a state well under its own lowest C_Al–Ge_Al(-3), at this charge or another, in which the host had rearranged further or another defect had formed. That state wasn't taken as a start."}, {"member": "C_Al–Zr_Al", "note": "Its own record has further notes. The search for starts, in HSE06 or r²SCAN, met a state well under its own lowest C_Al–Zr_Al(-3), at this charge or another, in which the host had rearranged further or another defect had formed. That state wasn't taken as a start."}]}, {"quantity": "the mean of the two charges' relaxation energies, in eV", "methods_and_checks": ["DFT, in supercells of 120 to 224 sites, with the screened hybrid HSE06, r²SCAN with 1/ε∞ of exact exchange (DD-r²SCAN), the middle-range hybrid HISS and plain r²SCAN. Each has its own band edges and its own curves, along the line between the two charges' minima. A small v is a vacancy. These missed their lab check: 20 in HSE06, mostly in GaN, were too large by 0.17 eV on average (53% of their mean), as an offset and not a factor, though changes within a host were good to 28%."], "members": [{"member": "C_Al", "note": "-2 is never the stable charge. Its own record has further notes.", "HSE06": 1.71, "DD-r²SCAN": 1.83, "HISS": 1.85, "r²SCAN": 1.6}, {"member": "C_Al–v_Al", "note": "Its own record has further notes. In C_Al–v_Al(-2), C has left its site. In C_Al–v_Al(-3), C has left its site.", "HSE06": 2.15, "DD-r²SCAN": 2.33, "HISS": 2.28, "r²SCAN": 2.08}, {"member": "C_Al–Cl_O", "note": "Its own record has further notes."}, {"member": "C_Al–Ca_Al", "note": "Its own record has further notes. In C_Al–Ca_Al(-2), C has left its site. In C_Al–Ca_Al(-3), C has left its site.", "HSE06": 1.96, "DD-r²SCAN": 2.15, "HISS": 2.13, "r²SCAN": 1.9}, {"member": "C_Al–Ga_Al", "note": "-2 is never the stable charge. -3 is never the stable charge. Its own record has further notes.", "HSE06": 1.45, "DD-r²SCAN": 1.58, "HISS": 1.6, "r²SCAN": 1.36}, {"member": "C_Al–Ge_Al", "note": "Its own record has further notes."}, {"member": "C_Al–Zr_Al", "note": "Its own record has further notes."}]}, {"quantity": "the classical barrier to capturing an electron, in eV, where the level is in the gap and the curves give one under 2.5", "methods_and_checks": ["DFT, in supercells of 120 to 224 sites, with the screened hybrid HSE06, r²SCAN with 1/ε∞ of exact exchange (DD-r²SCAN), the middle-range hybrid HISS and plain r²SCAN. Each has its own band edges and its own curves, along the line between the two charges' minima. A small v is a vacancy. These missed their lab check: half of 16 in HSE06 were 0.12 to 2.3 eV where the measured activation energy is under 0.09, so a high one doesn't show that the real capture is slow."], "members": [{"member": "C_Al", "note": "-2 is never the stable charge. Its own record has further notes.", "HSE06": 0.02, "r²SCAN": 0.01}, {"member": "C_Al–v_Al", "note": "Its own record has further notes. In C_Al–v_Al(-2), C has left its site. In C_Al–v_Al(-3), C has left its site.", "HSE06": 0.0, "r²SCAN": 0.0}, {"member": "C_Al–Cl_O", "note": "Its own record has further notes.", "HSE06": 0.0, "r²SCAN": 0.0}, {"member": "C_Al–Ca_Al", "note": "Its own record has further notes. In C_Al–Ca_Al(-2), C has left its site. In C_Al–Ca_Al(-3), C has left its site.", "HSE06": 0.0, "HISS": 0.05, "r²SCAN": 0.0}, {"member": "C_Al–Ga_Al", "note": "-2 is never the stable charge. -3 is never the stable charge. Its own record has further notes."}, {"member": "C_Al–Ge_Al", "note": "Its own record has further notes."}, {"member": "C_Al–Zr_Al", "note": "Its own record has further notes."}]}, {"quantity": "the classical barrier to capturing a hole, in eV, where the level is in the gap and the curves give one under 2.5", "methods_and_checks": ["DFT, in supercells of 120 to 224 sites, with the screened hybrid HSE06, r²SCAN with 1/ε∞ of exact exchange (DD-r²SCAN), the middle-range hybrid HISS and plain r²SCAN. Each has its own band edges and its own curves, along the line between the two charges' minima. A small v is a vacancy. These missed their lab check: half of 16 in HSE06 were 0.12 to 2.3 eV where the measured activation energy is under 0.09, so a high one doesn't show that the real capture is slow."], "members": [{"member": "C_Al", "note": "-2 is never the stable charge. Its own record has further notes. HSE06's is over 2.5."}, {"member": "C_Al–v_Al", "note": "Its own record has further notes. In C_Al–v_Al(-2), C has left its site. In C_Al–v_Al(-3), C has left its site. HSE06's is over 2.5."}, {"member": "C_Al–Cl_O", "note": "Its own record has further notes. HSE06's is over 2.5."}, {"member": "C_Al–Ca_Al", "note": "Its own record has further notes. In C_Al–Ca_Al(-2), C has left its site. In C_Al–Ca_Al(-3), C has left its site. HSE06's is over 2.5."}, {"member": "C_Al–Ga_Al", "note": "-2 is never the stable charge. -3 is never the stable charge. Its own record has further notes. HSE06's is over 2.5."}, {"member": "C_Al–Ge_Al", "note": "Its own record has further notes. HSE06's is over 2.5."}, {"member": "C_Al–Zr_Al", "note": "Its own record has further notes. HSE06's is over 2.5."}]}]}